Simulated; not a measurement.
{"formula": "FeNi", "space_group": "Fd-3m", "property": "orbital make-up of the electronic states", "method": {"name": "r²SCAN, with Löwdin's projections of the states", "program": "our DFT code", "known_error": "In our tests on 61 crystals, our DFT code and VASP agreed within 0.05 eV on a centre and 1 point on a share nine times in ten, but another choice of orbitals often changes a share by 10 to 60% of itself, and typically moves a centre by 0.1 eV, or by 0.3 for an early metal's d and 0.7 for a metal's p."}, "notes": ["Our DFT code projects the states on free atoms' orbitals, made orthogonal by Löwdin's method, and our own script averages over energy, so counts and shares are approximate.", "A shell's centre is the mean energy of the middle 80% of its filled states, over all its element's atoms, and its marks are the means around their 10% and 90% points. Its count includes its share of the bonds, so a formally empty shell has one too.", "Energies are from the Fermi level, and states are counted down to −12 eV. A shell may have gaps between its marks, so its centre is a mean and needn't be a level. Weight in a distant band can pull a mark far out, and the centre too.", "Densities of states are of both spins, and are converged to about 5%, except beside narrow peaks and in dips. Those at the Fermi level are averaged over about 0.1 eV, so beside a steep edge they take in its tail.", "The rest of the states lies in shells that aren't named, such as most elements' outer s, or in no orbital, as between the atoms. Most metals' empty p shells aren't projected on, so their neighbours' counts and shares take in part of that weight.", "The remaining notes are on the crystal's structure and ground state.", "r²SCAN puts the magnetic metals Cr, Fe and Co too low in energy beside many of their compounds, so one that has been made can seem unstable, most of all where that element is among its competing phases.", "r²SCAN can give a metal moments that are too large, or that the real one lacks, and can choose the wrong order."], "caution": "The crystal's structure or ground state is in some doubt; see the notes after the results.", "structure": {"origin_choice": 2, "cell": {"a": 5.638}, "sites": [["Fe", "8a", 0.125, 0.125, 0.125], ["Ni", "8b", 0.375, 0.375, 0.375]], "relaxed_in": "r²SCAN", "starting_structure": "a calculated one from the Alexandria database"}, "values": {"filled_shells": {"Fe 3d": {"electrons_per_atom": 6.7, "centre_eV": -2.95, "lower_mark_eV": -5.0, "upper_mark_eV": -1.0}, "Ni 3d": {"electrons_per_atom": 8.8, "centre_eV": -2.29, "lower_mark_eV": -4.2, "upper_mark_eV": -0.7}}, "states_at_the_fermi_level_per_eV_per_atom": 0.83, "mean_states_per_eV_per_atom_in_ranges_from_the_fermi_level": {"−1.5 to 0 eV": 1.25, "−0.3 to 0 eV": 0.85, "0 to 0.3 eV": 0.92, "0 to 1.5 eV": 0.68}, "shares_at_the_fermi_level_percent": {"Fe 3d": 45, "Ni 3d": 41, "the rest": 14}, "states_at_the_fermi_level_per_eV_per_atom_of_its_element": {"Fe 3d": 0.75, "Ni 3d": 0.68}}, "ground_state": {"method": "r²SCAN", "program": "our DFT code", "energy_above_hull_meV_per_atom": 98, "magnetic_order": "ferromagnetic"}, "notes_on_the_results": {"notes": ["Within 1.5 eV of the Fermi level the density of states, per eV and atom and averaged over about 0.1 eV, is highest (2.25) at the lower end of that range. Within 1.5 eV of the Fermi level it is lowest (0.46) at +0.50 eV.", "The remaining notes are on the crystal's structure and ground state.", "The crystal lies 98 meV per atom above another structure of this formula, a measured one (COD 9010017) in space group P4/mmm."]}, "run_times": {"this_property": ["Our DFT code, r²SCAN single point with density of states (4 atoms, 11×11×11 k-mesh, 20×20×20 k-mesh for the density of states, spin-polarised): 48 s on 4 vCPUs (Intel Xeon)."]}}